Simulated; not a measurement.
{"formula": "C20H36N2O4", "space_group": "P-1", "property": "refractive index and optical absorption", "method": {"name": "r²SCAN+rVV10 by independent particles, moved to HSE06's gap, without excitons, local fields, phonons or spin–orbit coupling", "program": "dft", "known_error": "In our tests on three crystals of molecules or rare-gas atoms the refractive index was 6 to 9% too high, partly because their relaxed cells are denser than the measured ones."}, "notes": ["Local fields, which are strong in a molecule or a molecular ion, would lower the index most along its bonds, and can halve the birefringence, though they hardly changed a carbonate's.", "The onsets rest on HSE06's gap, which is too narrow in such crystals, and leave out excitons, which lower a real edge and so take back much of that error, or reverse it. In our two tests, that gap lay 0.3 and 0.4 eV above the measured edge of absorption.", "Coordinates of k are in the reciprocal axes of the conventional cell.", "The remaining notes are on the crystal's structure and ground state.", "In a crystal of molecules, the gap in r²SCAN+rVV10 was typically 35 to 45% narrower than by G₀W₀ in our tests."], "values": {"refractive_index_at_long_wavelengths": 1.59, "electronic_permittivity": 2.53, "refractive_index_at_589_nm": 1.61, "refractive_index_at_589_nm_by_polarisation": {"at 36° from c": 1.52, "at 51° from b": 1.63, "at 40° from b": 1.67}, "birefringence_at_long_wavelengths": 0.142, "birefringence_at_589_nm": 0.154, "abbe_number": 50, "onset_of_direct_absorption_at_1_per_μm_eV": 4.79, "onset_above_band_gap_eV": 0.01, "onset_of_direct_absorption_at_10_per_μm_eV": 5.59, "direct_absorption_at_589_nm_per_μm": 0, "efficiency_of_an_ideal_solar_cell_0.5_μm_thick_by_direct_absorption_percent": 0.0}, "structure": {"cell": {"a": 5.375, "b": 6.777, "c": 14.37, "alpha": 83.85, "beta": 82.87, "gamma": 75.92}, "sites": [["C", "2i", 0.0177, 0.2374, 0.1996], ["C", "2i", 0.0354, 0.7979, 0.5172], ["C", "2i", 0.0227, 0.011, 0.2157], ["C", "2i", 0.1692, 0.0886, 0.5302], ["C", "2i", 0.1811, 0.6453, 0.8654], ["C", "2i", 0.1822, 0.419, 0.8805], ["C", "2i", 0.2378, 0.6663, 0.2876], ["C", "2i", 0.2459, 0.8895, 0.2694], ["C", "2i", 0.3744, 0.2962, 0.9466], ["C", "2i", 0.4421, 0.5359, 0.3447], ["H", "2i", -0.0185, 0.3051, 0.2674], ["H", "2i", -0.0122, 0.4037, 0.9085], ["H", "2i", 0.0675, 0.6341, 0.5327], ["H", "2i", 0.0355, 0.9477, 0.1476], ["H", "2i", 0.0503, 0.649, 0.3228], ["H", "2i", 0.1608, 1.0091, 0.7462], ["H", "2i", 0.1421, 0.7123, 0.9335], ["H", "2i", 0.2099, 0.2554, 0.1698], ["H", "2i", 0.2201, 0.3539, 0.8122], ["H", "2i", 0.2424, 0.9557, 0.3359], ["H", "2i", 0.2549, 0.5952, 0.2215], ["H", "2i", 0.3041, 0.1608, 0.5558], ["H", "2i", 0.3378, 0.3557, 0.0159], ["H", "2i", 0.3732, 0.6643, 0.8361], ["H", "2i", 0.3647, 0.1359, 0.956], ["H", "2i", 0.4288, 0.9031, 0.2294], ["H", "2i", 0.431, 0.7416, 0.6058], ["H", "2i", 0.4277, 0.6988, 0.0805], ["O", "2i", 0.3943, 0.4019, 0.6228], ["O", "2i", 0.4258, 0.3427, 0.3561], ["N", "2i", 0.2031, 0.8869, 0.547]], "relaxed_in": "r²SCAN+rVV10", "starting_structure": "a measured one from the Crystallography Open Database"}, "ground_state": {"method": "r²SCAN+rVV10", "program": "dft", "energy_above_hull_meV_per_atom": 97, "magnetic_order": "none"}, "notes_on_the_results": {"notes": ["Every transition is moved up by 1.31 eV, which makes the least direct gap 4.79 eV, as in HSE06. That is also its band gap, to within 0.02 eV.", "The transition across r²SCAN+rVV10's least direct gap, at the zone-boundary point k = (0, 0, 0.5), is weak: its Kane energy 2|p|²/m is 0.04 eV, as a mean over polarisations. That is summed over the 2 transitions within about 0.03 eV of the lowest. The first transition at that point whose mean Kane energy is 1 eV or more lies 2.74 eV higher.", "Some polarisation reaches 1 per μm at 4.79 eV, and each has done so by 5.74 eV. But they don't all reach it at once until 6.65 eV.", "Up to 12 eV, the mean ε₂, smoothed by 0.1 eV, has peaks of 1.3 at 5.7 eV, 0.67 at 6.7 eV, 1.2 at 7.6 eV and 1.6 at 8.5 eV.", "The remaining notes are on the crystal's structure and ground state.", "Its volume ends 9% smaller than in the measured structure from which it began. The calculation leaves out thermal and zero-point expansion."]}, "run_times": {"this_property": ["HSE06 single point with band energies (62 atoms, 12 k-points, bands at 6 k-points): 24 s on 16 vCPUs (AMD EPYC).", "r²SCAN+rVV10 single point with independent-particle optics (62 atoms, 40 k-points, 20-point k-mesh for the optics, 209 bands, k·p interpolation between the k-points): 54 s on 16 vCPUs (Intel Xeon).", "r²SCAN+rVV10 single point with independent-particle optics (62 atoms, 40 k-points, 1 k-point for the optics, 83 empty bands): 21 s on 16 vCPUs (AMD EPYC).", "Together these used 26 vCPU-minutes."]}}